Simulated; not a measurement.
{"formula": "Ba3Te2F2", "space_group": "C2/m", "property": "spin–orbit splittings at the band edges", "method": {"name": "r²SCAN with spin–orbit coupling", "program": "dft", "known_error": "In our tests on 11 semiconductors with no atom heavier than tellurium, r²SCAN's split-off energies were typically 5% under the measured ones (in Carrier and Wei, arXiv:cond-mat/0403409), while its gaps are usually too narrow, and its spin splittings have had only one test against measurement (Sakano et al., arXiv:1205.3005)."}, "notes": ["The bands, and so the gap, were made self-consistent with spin–orbit coupling, with no atom moved.", "The crystal has an inversion, which with time reversal keeps every level twofold, so no band's spins are split.", "Coordinates of k are in the reciprocal axes of the conventional cell.", "The remaining notes are on the crystal's structure and ground state.", "The gap in r²SCAN+rVV10 is typically 20 to 30% too narrow, by our tests.", "With spin–orbit coupling a gap in r²SCAN+rVV10 is usually too narrow, so it needn't be nearer the real one than the gap without."], "caution": "Some of these results are doubtful; see the notes after them.", "structure": {"cell": {"a": 13.564, "b": 4.586, "c": 8.352, "beta": 123.04}, "sites": [["Ba", "2a", 0, 0, 0], ["Ba", "4i", 0.1822, 0, 0.7314], ["Te", "4i", 0.4325, 0, 0.6601], ["F", "4i", 0.2138, 0, 0.0803]], "relaxed_in": "r²SCAN+rVV10", "starting_structure": "a calculated one from the Alexandria database"}, "values": {"r²SCAN_gap_without_the_coupling_eV": 2.23, "r²SCAN_gap_with_the_coupling_eV": 2.09, "valence_top_at": "Γ", "conduction_bottom_at": "zone-boundary point k = (1, 0, 0)", "valence_spin_splitting_meV": 0, "valence_spin_splitting_coefficient_α_eV_Å": 0, "conduction_spin_splitting_meV": 0, "conduction_spin_splitting_coefficient_α_eV_Å": 0}, "ground_state": {"method": "r²SCAN+rVV10", "program": "dft", "energy_above_hull_meV_per_atom": 82, "magnetic_order": "none"}, "notes_on_the_results": {"notes": ["Without the coupling, the valence edge at Γ has three levels within 669 meV. With it, the second pair of levels there lies 380 meV lower than the first, and the third 922 meV lower. The closest fit to one threefold level has a split-off energy of 540 meV. That doesn't count as a value, since levels so far apart may be unrelated, and fit by chance.", "Without the coupling, the conduction edge isn't a threefold level that lies clear of the other bands, so it gets no split-off energy."]}, "run_times": {"this_property": ["r²SCAN single point, 2 runs (7 atoms): 8 s (45 k-points) and 14 s (192 k-points) on 4 vCPUs (AMD EPYC).", "r²SCAN single point with band energies, 2 runs (7 atoms, 45 k-points): 8 s (bands at 10 k-points) and 16 s (bands at 89 k-points) on 4 vCPUs (AMD EPYC).", "r²SCAN+SOC single point with band energies (7 atoms, 45 k-points, with a search for the band edges over many further k-points): 13 s on 16 vCPUs (AMD EPYC).", "Together these used 6.5 vCPU-minutes."]}}